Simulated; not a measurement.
{"step": "MoCp2* → Mo(Cp)* + (Cp)*", "abbreviations": {"Cp": "cyclopentadienyl, C5H5"}, "face": "Mo₃Si(110)", "about": "Part of a network of reactions for the thermal atomic layer deposition of Mo3Si on itself. The slab was cut from the crystal at rev-vdW-DF2's lattice (a = 4.891 Å), and is 6.7 Å thick, with its lowest 44% of atoms held and Si outermost. In rev-vdW-DF2 it had the lowest surface energy of 15 endings of 5 low-index faces that aren't polar, each in its smallest cell, at chemical potentials midway between those of the film's equilibria with its two neighbouring solids. In rev-vdW-DF2's tests of this slab with Cl, CO and an adatom, a finer k-mesh than the energies' moved an energy of adsorption by up to 0.008 eV (0.5%), a wider cell (where the site was the same) by 0.005 eV (0.3%), and more held layers by 0.05 eV (3.1%), where the percentages are of those energies' mean size.", "method": "Plane-wave PAW DFT in our DFT code. rev-vdW-DF2 made the structures and vibrations, from starts that learned potentials proposed, and r²SCAN+rVV10, optB88-vdW and RPBE are single points on those structures. optB88-vdW is close kin to rev-vdW-DF2, so their agreement shows little, and RPBE has no dispersion, so it binds large fragments too weakly. A star marks what is adsorbed. Each fragment is alone in its cell on a clean face, where a film that grows is crowded and rough. Energies are electronic, with no zero-point energy unless they say so. The slab is Mo72Si36, with its lowest 48 atoms held, in a cell of 2.03 nm² by 25 Å, with a dipole correction. Its k-mesh is 2×2 shifted for structures and 2×2 shifted for energies, which are extrapolated from a Gaussian smearing of 0.2 eV. Each energy had a search for lower electronic states. rev-vdW-DF2's also tested for a magnet, and the other methods have spin only where it found one. Wavenumbers are with the slab held still, so by the reduced mass the stretch of a bond to one of its atoms is too low, by up to about half where that atom is much the lighter. Reactants and products are each at their lowest found, and apart, from runs that aren't among those timed here. Atoms count as bonded within 1.22 times the sum of their covalent radii plus 0.1 Å, and hollows of different stacking aren't told apart.", "search": "The learned potential PET-MAD began 32 scans, and refined the lowest, which it also tried at 24 other places. Another learned potential climbed from 32 copies of the lowest tops. DFT tried 4 of the lowest paths, and a lower one may exist. Moves between sites and conformers are taken to be faster than the step. One calculator jumped between all these structures, which is the likely cause of any warning on its trajectory's energy.", "known_errors": ["Against 15 barriers of small molecules on Ru, Rh, Ir and NiAl, derived from measurements (three are those of functionals that match molecular beams, one of them RPBE), the mean absolute error was 0.41 eV (46% of the mean size) in rev-vdW-DF2, 0.50 (55%) in r²SCAN+rVV10, 0.35 (39%) in optB88-vdW and 0.16 (18%) in RPBE. On average rev-vdW-DF2 put the 7 from the gas 0.56 eV (77%) too low, the 5 splittings on the surface 0.29 eV (31%) too low and the 3 recombinations 0.28 eV (22%) too high. In rev-vdW-DF2, 29 differences between them of over 0.2 eV (0.87 on average) were 58% off, and 86% had the right sign. So rev-vdW-DF2 missed our pass mark (0.2 eV and 25%, with differences under 50% off and 85% right in sign). RPBE met it. Trends between faces are barely tested. No measured case had a halogen, a precursor or a large ligand, or was on Mo or a silicide.", "In all 26 whole reactions that were checked against tabulated enthalpies (of metal halides, carbonyls and RuO₄), all four methods put the way from the gaseous precursor to the film too far uphill, by a mean 1.6 to 1.9 eV a molecule (47% to 57% of the mean size). Their spread doesn't show this error, and how it's shared among the steps is unknown.", "A random 162 steps were searched again on PET-MAD alone, about three times as hard and from another seed. In rev-vdW-DF2 its top was over 0.1 eV lower (about 14% of a typical barrier) in 24, and that much higher in 11. Only 10 of the lower ones were converged saddles that lead to the products, and those were at most 0.5 eV lower.", "As a test of the program alone, VASP made r²SCAN+rVV10 single points on the same structures for 1099 steps of smaller fragments without spin. Its barriers differed from our DFT code's by a mean 0.004 eV (0.6% of their mean size), and by at most 0.03."], "outcome": "The top is a saddle that was converged on DFT's forces, with a negative curvature along its mode. DFT relaxations from its two sides gave the structures before and after it. Those could stop at 0.05 eV/Å, so either may be a shelf and no true minimum.", "reaction_energy_eV": {"r²SCAN+rVV10": -1.07, "optB88-vdW": -1.16, "RPBE": -1.45, "signs": "agree"}, "in_rev-vdW-DF2": {"apart": {"MoCp2*": "Mo to 2 Mo and 2 Si; C to 1 Mo (×2); C to 1 Si", "Mo(Cp)*": "Mo to 3 Mo and 3 Si", "(Cp)*": "C to 1 Mo; C to 1 Si"}, "along_the_path": {"before": {"eV_against_the_top_on_the_structures_mesh": -0.11, "parting_Mo1–C18_Å": 2.31, "bonded": "Mo to 2 Mo and 2 Si; C to 1 Si; C to 1 Mo; C to 1 Mo and 1 Si"}, "top": {"eV_against_the_top_on_the_structures_mesh": 0.0, "parting_Mo1–C18_Å": 2.75, "bonded": "Mo to 2 Mo and 2 Si; C to 1 Si"}, "after": {"eV_against_the_top_on_the_structures_mesh": -0.42, "parting_Mo1–C18_Å": 4.0, "bonded": "Mo to 2 Mo and 2 Si; C to 1 Mo; C to 1 Si"}}, "at_the_top": {"bonds_to_the_slab_Å": {"Mo1–Si(s)": [2.54, 2.63], "Mo1–Mo(s)": [2.71, 2.72], "C20–Si(s)": [2.17]}, "own_bonds_Å": {"Mo1–C2": 2.35, "Mo1–C4": 2.33, "C2–C4": 1.42, "Mo1–C6": 2.32, "C4–C6": 1.43, "Mo1–C8": 2.35, "C6–C8": 1.43, "Mo1–C10": 2.37, "C2–C10": 1.42, "C8–C10": 1.42, "C12–C14": 1.41, "C14–C16": 1.41, "C16–C18": 1.41, "C12–C20": 1.44, "C18–C20": 1.45}, "bader_charge_e": -0.13, "bader_charges_e": {"Mo1": 0.65, "C2": -0.13, "C4": -0.13, "C6": -0.14, "C8": -0.12, "C10": -0.14, "C12": -0.12, "C14": -0.04, "C16": -0.04, "C18": -0.16, "C20": -0.32}, "work_function_eV": {"clean": 4.7, "with_it": 4.17}, "d_band_centre_of_the_bonded_atoms_when_clean_eV": -0.28, "largest_move_of_a_slab_atom_Å": 0.11, "wavenumbers_cm-1": "48i 54 64 77 88 110 128 144 157 160 181 228 316 328 351 541 571 574 578 638 738 781 787 793 805 807 817 818 822 834 872 880 890 982 987 992 1004 1043 1046 1053 1065 1100 1103 1235 1245 1302 1336 1339 1357 1402 1403 1411 1428 2967 3095 3106 3123 3132 3134 3141 3148 3153 3155"}}, "notes": ["Whatever has over nine atoms other than H is in a wider cell than the rest. Each energy is taken against its own cell's clean slab.", "In RPBE the top lies below the reactants or the products, so the barrier is only the rise to the higher of those."], "doubts": ["Some of these results are doubtful; see the notes after them."], "notes_on_the_results": {"doubts": ["MoCp2* has a ring that lies on the slab, and holds its Mo by only one carbon, so it's well on the way to splitting."]}, "run_times": ["a search for a fragment's poses with the learned potential PET-MAD (129 atoms): 2,392 s on 16 vCPUs (Intel Xeon).", "a search for a step's saddles with the learned potential PET-MAD (129 atoms): 2,082 s on 16 vCPUs (Intel Xeon).", "rev-vdW-DF2 search for a saddle and its ends in our DFT code, with the learned potential PET-MAD choosing the steps, 2 runs (129 atoms): 1,708 to 15,772 s each on 16 vCPUs (AMD EPYC, Intel Xeon).", "rev-vdW-DF2 relaxation of a slab in our DFT code (108 atoms): 55 s on 16 vCPUs (AMD EPYC).", "rev-vdW-DF2 single point on a slab in our DFT code, with a search for lower electronic states, 3 runs (108 to 129 atoms): 33 to 412 s each on 16 vCPUs (AMD EPYC).", "r²SCAN+rVV10 single point on a slab in our DFT code, with a search for lower electronic states, 2 runs (108 to 129 atoms): 122 to 252 s each on 16 vCPUs (AMD EPYC).", "optB88-vdW single point on a slab in our DFT code, with a search for lower electronic states, 2 runs (108 to 129 atoms): 48 to 70 s each on 16 vCPUs (AMD EPYC).", "RPBE single point on a slab in our DFT code, with a search for lower electronic states, 2 runs (108 to 129 atoms): 31 to 75 s each on 16 vCPUs (AMD EPYC, Intel Xeon).", "searches for saddles and their ends with a learned potential, and not DFT (129 atoms): 30 s on one shared H100.", "rev-vdW-DF2 force constants of an adsorbate by finite differences in our DFT code, 4 runs (129 atoms): 1,272 to 3,782 s each on 16 vCPUs (AMD EPYC, Intel Xeon)."]}